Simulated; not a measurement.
{"series": "Selective deposition: Mo(cht)(CO)₃ [tricarbonyl(cycloheptatriene)molybdenum], after each inhibitor, on two surfaces. The first is bare Mo(110), and the second is amorphous SiO₂ with 4.1 OH per nm²", "what_changes": "the inhibitor", "about": "These values are gathered from the members' own records, and the series may have further members that aren't given here. A pair of members is compared in the methods that have both. The methods disagree on it if two put it in opposite orders, each by more than any stated margin, and it's otherwise too close to tell if one is within that margin. Signs are counted likewise. A percentage is null where the mean size is within the margin. Agreement between methods doesn't show that they're right.", "quantities": [{"quantity": "the inhibitor's binding energy on the first clean surface less that on the second, in eV, which is negative where the first binds it more strongly", "methods_and_checks": ["Plane-wave PAW DFT, on periodic slabs. Learned potentials quenched any glass and proposed the poses and paths, and r²SCAN+rVV10 refined the lowest, so it gives the structures, bond lengths and charges. The other functionals' energies are single points on those structures, with hybrids only where the slab has a gap. A lower pose or path may exist, and only a few sorts of first reaction were searched. This method's transition states missed our check against measurements: r²SCAN+rVV10 put 18 of 19, mostly of small molecules on silicon and metals, lower against the gas than experiments do, and was off by 0.38 eV on average (76% of their mean size, or 3.7 decades in a rate at 250 °C), and rev-vdW-DF2 by 0.30 eV (59%). A second check judged r²SCAN+rVV10's mean errors by pass marks that we fixed beforehand. Its measurements are mostly of small molecules, and its desorptions mostly of weakly bound ones, near 200 K. The 55 free-energy barriers to desorption from metals were 22% off, mostly too high, which passes, but is no better than guessing one value for all (rev-vdW-DF2 was 30% off, mostly too low, and misses). Without Au and Ag r²SCAN+rVV10's error is 32%, which would miss. The 31 on bare oxides and graphite were 18% off, which passes (rev-vdW-DF2 was 29% off, and misses). The 20 prefactors of desorption were 1.5 decades off, mostly too high, which only just passes, but is no better than guessing one value for all. The 16 free-energy barriers to a first reaction on metals were 26% off, mostly too low, which misses (rev-vdW-DF2 was 26% off, mostly too low, and misses). The 14 free-energy barriers to a layer's decomposition on metals were 51% off, mostly too high, which misses, and is no better than guessing one value for all (rev-vdW-DF2 was 50% off, and misses). The worst was four times too high, in a perfect layer that left its fragments no free site, and 3 more layers gave no value. The 10 chances that a precursor reacts at a collision were 4.2 decades off, too high in 8, which misses, and is no better than guessing one value for all (rev-vdW-DF2 was 4.0 decades off, too high in 8, and misses). About half of those references are our estimates from the dose that saturates a face, whereas the calculation is for its best site. The 12 chances that H₂ or CH₄ reacts at a collision with a metal were 1.6 decades off, too high in 12, which passes (rev-vdW-DF2 was 1.0 decades off, too high in 10, and passes). The 43 full layers' densities were 27% off, which misses. On metals the outcome was right for 42 of 43 molecules that react on heating, and 18 of 27 that leave whole, which misses. Another 5 of its slowest cases hadn't ended. No rate was checked for a precursor of Mo, Ru or Hf, on a native oxide, or for any precursor on a layer. These are calculated steps on ideal slabs, and no forecast of whether or where a film grows, even where the methods agree. A rule that we built on such steps called 22 of 50 published cases of selective deposition rightly (44%), where always saying “no selectivity” gets 25."], "members": [{"member": "AcOH [acetic acid]", "note": "Its binding on Mo(110) has these doubts. The bound molecule has a bond far longer than in the gas (C–O, by 20%), so it's only loosely called whole.", "r²SCAN+rVV10": -0.84, "rev-vdW-DF2": -0.64, "optB88-vdW": -0.54}, {"member": "BuPO₃H₂ [butylphosphonic acid]", "r²SCAN+rVV10": -0.39, "rev-vdW-DF2": -0.23, "optB88-vdW": -0.11}, {"member": "BuSH [butanethiol]", "r²SCAN+rVV10": -1.11, "rev-vdW-DF2": -0.96, "optB88-vdW": -0.7}, {"member": "EtOH [ethanol]", "r²SCAN+rVV10": -0.09, "rev-vdW-DF2": 0.05, "optB88-vdW": 0.15}, {"member": "Hacac [acetylacetone (enol)]", "r²SCAN+rVV10": -1.77, "rev-vdW-DF2": -1.48, "optB88-vdW": -1.11}, {"member": "Si(nPr)(OMe)₃ [trimethoxy(propyl)silane]", "note": "Its binding on Mo(110) has these doubts. The bound molecule has a bond far longer than in the gas (Si–O, by 22%), so it's only loosely called whole.", "r²SCAN+rVV10": -0.61, "rev-vdW-DF2": -0.4, "optB88-vdW": -0.08}, {"member": "SiMe₂(NMe₂)₂ [bis(dimethylamino)dimethylsilane]", "note": "Its binding on Mo(110) has these doubts. The bound molecule comes within 3.0 Å of its periodic image, so its energy includes that contact.", "r²SCAN+rVV10": -0.54, "rev-vdW-DF2": -0.32, "optB88-vdW": -0.01}, {"member": "SiMe₃(NMe₂) [(dimethylamino)trimethylsilane]", "r²SCAN+rVV10": -0.25, "rev-vdW-DF2": -0.04, "optB88-vdW": 0.15}, {"member": "aniline", "r²SCAN+rVV10": -2.34, "rev-vdW-DF2": -2.13, "optB88-vdW": -1.64}, {"member": "butanal", "r²SCAN+rVV10": -1.41, "rev-vdW-DF2": -1.17, "optB88-vdW": -0.89}, {"member": "hexyne [3-hexyne]", "r²SCAN+rVV10": -3.64, "rev-vdW-DF2": -3.31, "optB88-vdW": -2.99}, {"member": "pyridine", "r²SCAN+rVV10": -2.0, "rev-vdW-DF2": -1.71, "optB88-vdW": -1.34}], "agreement": {"margin": 0.05, "all methods": {"on_each_member's_sign": {"agree": 9, "disagree": 2, "too_close_to_tell": 1}, "on_each_pair's_order": {"agree": 63, "disagree": 1, "too_close_to_tell": 2}}, "rev-vdW-DF2 against r²SCAN+rVV10": {"on_each_member's_sign": {"agree": 10, "disagree": 0, "too_close_to_tell": 2}, "on_each_pair's_order": {"agree": 66, "disagree": 0}, "mean_difference": 0.221, "mean_absolute_difference_as_percent_of_the_mean_size": 17.7, "mean_absolute_difference_in_changes_between_members_as_percent_of_their_mean_size": 5.8}, "optB88-vdW against r²SCAN+rVV10": {"on_each_member's_sign": {"agree": 9, "disagree": 2, "too_close_to_tell": 1}, "on_each_pair's_order": {"agree": 63, "disagree": 1, "too_close_to_tell": 2}, "mean_difference": 0.49, "mean_absolute_difference_as_percent_of_the_mean_size": 39.2, "mean_absolute_difference_in_changes_between_members_as_percent_of_their_mean_size": 16.2}}}]}